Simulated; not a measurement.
{"formula": "Ba2Ho(BO3)2Cl", "space_group": "P2_1/m", "property": "point defect", "of": {"defect": "F on O's site", "site": ["O", "2e", 0.4761, 0.25, 0.3531]}, "method": {"name": "r²SCAN supercell at one k-point, searched from several starting structures in PBEsol, corrected for its size, and set against HSE06's band edges", "program": "VASP 6.6.1, with our DFT code for the band edges and the permittivity, and pydefect 0.10.1 for the correction"}, "notes": ["Only the nearest neighbours are listed, so longer bonds may be left out.", "The remaining notes are on the crystal's structure and ground state.", "Ho is calculated as trivalent, with its 4f electrons held in the core, so their moment and levels are left out. Its PAW file is pslibrary's, regenerated with an added f projector that was set by agreement with VASP.", "The gap in r²SCAN is usually too narrow, but the 4f levels that are left out, above all Pr's and Tb's, can really lie inside a wide gap, and make the real one narrower still."], "caution": "Some of these results are doubtful; see the notes after them.", "values": {"stable_charges": null, "transition_levels": null, "formation_energy_with_fermi_level_at_valence_band_top_eV": null, "formation_energy_with_fermi_level_in_mid_gap_eV": null}, "structure": {"cell": {"a": 6.412, "b": 5.297, "c": 11.283, "beta": 96.17}, "sites": [["Ba", "2e", 0.0915, 0.25, 0.205], ["Ba", "2e", 0.3433, 0.25, 0.5757], ["Ho", "2e", 0.3484, 0.25, 0.9138], ["B", "2e", 0.6232, 0.25, 0.2733], ["B", "2e", 0.7898, 0.25, 0.9278], ["O", "2e", 0.4761, 0.25, 0.3531], ["O", "2e", 0.9938, 0.25, 0.9075], ["O", "4f", 0.2921, 0.5272, 0.764], ["O", "4f", 0.3255, 0.5303, 0.0649], ["Cl", "2e", 0.8513, 0.25, 0.5869]], "relaxed_in": "r²SCAN", "starting_structure": "a measured one from the Crystallography Open Database"}, "ground_state": {"method": "r²SCAN", "program": "our DFT code", "energy_above_hull_meV_per_atom": 0, "magnetic_order_without_4f_moments": "none"}, "notes_on_the_results": {"notes": ["Charges from +1 to −1 were calculated, in a supercell of 96 atoms whose images lie 12.4 Å apart. There, at one mean-value k-point, away from Γ, VASP relaxed 13 defect structures with PBEsol, and then, with r²SCAN, the best at each charge that the defect held. A relaxation stops, often at its first step in the second functional, once it is predicted to gain under 4 meV more in the first or 8 meV in the second, and that gain is counted. One that runs out of steps may have up to 50 meV left. The size correction (after Kumagai and Oba) uses a static permittivity of 9.4 to 12.7 by axis. Of three sites it is on the one that is lowest at a charge of +1, by 0.25 and 0.38 eV in PBEsol. Its other charges were started only there, and on another site its levels may differ. Of the four sites that O has, only three were calculated.", "The band edges are HSE06's, by our DFT code, 5.8 eV apart. Aligned by the mean electrostatic potential, HSE06's valence-band top lies 0.81 eV below r²SCAN's, and its conduction-band bottom 0.29 eV above r²SCAN's, whose gap is 4.72 eV with the supercell's settings. The 4f electrons of Ho are held in the core, so any band edge, level or trapping that they would bring is left out. Unless it is said below, a deep level stays put while those edges move, so its depth changes by that edge's shift.", "The defect's levels aren't settled, since at a charge of 0 a run didn't finish or didn't settle.", "The study goes on without counting those runs of the defect, so none of the numbers below is settled. As the Fermi level rises through the gap, the defect's charge goes from +1 to −1. (+1/−1) lies 4.89 eV above the valence-band top and 0.93 eV below the conduction-band bottom. It takes more than one electron at once (negative U), and there the charge 0 lies 0.15 eV higher with its electron self-trapped (and its self-interaction taken out). A missing state could only deepen the donor level.", "At a charge of +1, it has 1 B at 1.46 Å, where O had 1 B at 1.37 Å. At a charge of −1, it has 3 Ba at 2.48 to 2.68 Å and 1 Cl at 2.76 Å, where O had 1 B at 1.37 Å (of which 1 B is now 3.11 Å away), and lies 1.8 Å off the site, and one Cl atom has moved 1.0 Å away from the defect's site.", "Formation energy, not settled: 0.47 eV with the Fermi level in mid-gap (−2.44 eV at the valence-band top and 1.52 eV at the conduction-band bottom), under the conditions of growth that favour the defect most, with chemical potentials, counted from the elements at 0 K, of −5.17 eV for F and −4.40 eV for O, in equilibrium with solid HoBO₃ from the Materials Project, solid Ba₃Ho(BO₃)₃ from the Materials Project, solid BaB₆ from the Materials Project, solid BaClF from the Materials Project and solid Ba₂B₅O₉Cl from the Materials Project. Where the energy is below zero, the defect would form until it had moved the Fermi level.", "At a charge of 0 the defect can capture a hole from the valence-band top, which frees 5.04 eV. Its luminescence isn't settled, since its levels aren't, so these numbers are only for information. The atoms then move, by 5.8 amu^½ Å in mass-weighted distance, and give 1.03 eV to phonons, so the emission peaks at 4.01 eV. Of that relaxation, 0.38 eV is the correction for the cell's size, mostly for the ions' polarisation beyond it. The motion and its forces are only those within the cell. By the forces that set off that motion, the phonons' mean energy is 38 meV, and so the Huang–Rhys factor is 27. That makes the band 0.46 eV wide at half its height in the cold, and 0.59 eV at 300 K. The two states' parabolas cross 3.9 eV up, which is the classical barrier to capture without light. Any error in HSE06's gap passes into these energies. This capture is at the level (+1/0), 5.04 eV above the valence-band top and 0.78 eV below the conduction-band bottom. That isn't among the levels above, since the state at a charge of 0 misses being stable by 0.15 eV where it comes nearest. In that state the electron traps itself. It is shared by two Ba, which close from 4.26 to 4.04 Å and hold 33% and 24% of its orbital.", "At a charge of 0 at least one starting structure didn't settle, or rearranged the whole cell, and is left out."], "on_the_method": {"known_error": "Twenty donors' levels were 0.15 eV from measured ones on average, but the seven deeper than 0.1 eV were 0.4 off and the worst 1.4; formation energies were 0.5 eV off for Schottky and Frenkel pairs, nearly all in halides, and a like calculation of neutral oxygen vacancies was 0.8 eV off."}}, "run_times": {"this_property": ["Our DFT code, r²SCAN single point (24 atoms, 24 k-points): 29 s on 4 vCPUs (Intel Xeon).", "Our DFT code, HSE06 single point with band energies (24 atoms, 18 k-points, bands at 1 k-point): 70 s on 16 vCPUs (AMD EPYC).", "Our DFT code, r²SCAN single point with band energies (24 atoms, 64 k-points, bands at 4 k-points): 10 s on 16 vCPUs (AMD EPYC).", "Our DFT code, r²SCAN DFPT Γ-point phonons, permittivity and Born charges with their ground state (24 atoms, 24 k-points): 9.2 min on 16 vCPUs (AMD EPYC).", "pydefect, finite-size charge corrections, 20 runs: 2 to 4 s each on 4 vCPUs, summing to 48 s.", "Its runs, timed or not, include those on the perfect crystal, and any on an element, but not those behind its hull of competing phases."]}}